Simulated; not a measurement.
{"material": "amorphous SiO₂/largely crystalline HfO₂ with an oxide layer of 50% Al and 50% Sn", "family": "dipole layers between amorphous silica and largely crystalline hafnia", "design": {"dopant": "Al", "codopant": "Sn", "share": 50}, "added_cations_1e14_per_cm2": {"Al": 3.63, "Sn": 3.63}, "method": "Learned potentials made this structure. NEP89 quenched the two films, and PET-MAD relaxed them, and then, with every mass set to 25 u, melted the middle of the stack at 5000 K, held it at 3200 K for 4.5 ps, cooled it to 1400 K in 9 ps and then to 100 K, and relaxed it. r²SCAN at 500 eV (PAW, Γ point, dipole correction) then relaxed it for up to 12 steps, towards 0.12 eV/Å. Atoms tagged 0 stayed where the potentials put them, and those tagged 2 moved as one body. The undoped stacks' and crystalline oxides' values were calculated beforehand in the DFT code, with the same PAW files. A threshold shift is the vacuum step of a blank, which is the same stack with a layer of HfO₂, less this stack's.", "check_against_measurements": "This method missed its check: for six elements, differences between mean shifts were 0.32 V off, where 0.25 was allowed and predicting no change gives 0.44. That supports a large change's direction, and not its size. The other quantities are unchecked. Measured with Al alone, in other stacks: +40 mV for each 10¹⁴/cm² (Suarez-Segovia et al., IEEE Electron Device Letters), and +0.12 V for 0.56 nm of its oxide (Zheng et al., IEEE Transactions on Electron Devices, 2022). No measured shift was compared for Sn.", "limits": "There is no silicon channel, gate metal or fixed charge, and the layer was put at the interface by hand. The potentials have no explicit long-range electrostatics. PET-MAD's energies favour large dipoles more than r²SCAN's do, so it probably exaggerates differences between layers. The slab's free faces can set its gap. The melt's height is fixed by an assumed volume for each oxide, which the added thickness mostly repeats.", "note": "This is one small glass. Its step scatters from glass to glass by 0.6 to 1.2 V, depending on the layer, so only the mean of many is a prediction. A state's shares are as the DFT code divides it among the atoms, and another division would give other shares.", "zero_of_the_shifts": "The blank only adds HfO₂ to HfO₂, which should shift nothing, yet its vacuum step lies 0.26 ± 0.05 V from that of the stack with no layer, for an unknown cause. So the zero of these shifts is unsure by about that much, and those from the blank were mostly more negative than the measured ones.", "threshold_shift_of_all_cells_V": {"mean": 0.034, "standard_error": 0.079, "cells": 118, "mean_from_the_stack_with_no_layer": 0.298}, "r2SCAN": {"vacuum_step_hafnia_less_silica_eV": -1.43, "slab_gap_eV": 2.517, "highest_filled_state_shares": {"O": 0.93, "Si": 0.07, "Hf": 0.0, "Sn": 0.0, "Al": 0.0}, "lowest_empty_state_shares": {"O": 0.57, "Si": 0.03, "Hf": 0.04, "Sn": 0.36, "Al": 0.01}, "threshold_shift_V": 0.002, "largest_force_left_eV_per_angstrom": 0.113, "dopants": {"Al": {"effective_coordination_number": 4.33, "oxygen_bond_angstrom": 1.809, "share_of_its_oxygens_on_Si": 0.41, "share_of_its_oxygens_on_Hf": 0.71}, "Sn": {"effective_coordination_number": 5.0, "oxygen_bond_angstrom": 2.04, "share_of_its_oxygens_on_Si": 0.24, "share_of_its_oxygens_on_Hf": 0.71}}, "Si_O_Si_bridges": 42, "oxygens_on_one_Si": 11, "O_O_bonds": 0}, "structure_from_the_learned_potentials": {"cell_angstrom": [10.5, 10.5, 29.0], "elements": "O Si Si Si O O O Si O O O Si Si O Si O Si Si Si O Si O O Si O O O Si Si O O O O O Si O O Si O O Si O O O O Si O O Si O O O O Si O Si O O O Si Si O O Si O O O O O O O O O O O O O O O Hf O O O Hf O O O Hf O O Hf O Hf O O O O Hf O O O Hf O O Hf O O Hf Hf Hf O O O Hf O Hf O O O O O Hf Hf Hf Hf O O O Hf Hf O O Hf O O O Hf Hf Hf O Hf O O O Sn O Al O Sn O O O O Sn Al Al O O O Al O O O O O Sn", "tags": "0011110000011011100100011010011000111010011111001101010011111000110111101221211111121212122121112112222112212112212122121212211112221222112122211111111111111111111111", "positions_angstrom": [[3.377, 3.662, 5.895], [4.443, 4.417, 6.879], [7.243, 6.669, 9.059], [10.222, 4.735, 12.308], [1.182, 7.991, 13.808], [7.901, 5.826, 15.417], [4.053, 10.207, 8.343], [3.452, 9.07, 7.34], [10.32, 10.194, 5.708], [0.429, 7.787, 6.992], [9.6, 4.135, 7.206], [1.629, 0.652, 14.447], [5.398, 0.575, 8.217], [0.727, 4.237, 5.251], [2.645, 7.359, 13.52], [5.844, 1.356, 7.003], [10.374, 8.931, 13.385], [1.226, 7.245, 8.34], [0.24, 4.218, 8.325], [0.93, 5.604, 11.708], [5.361, 7.169, 6.823], [0.87, 9.965, 8.163], [9.397, 2.346, 5.218], [8.744, 9.086, 10.638], [0.653, 1.286, 10.084], [4.699, 8.564, 6.436], [6.699, 1.877, 11.646], [9.644, 3.925, 5.619], [10.428, 0.563, 8.838], [8.806, 5.356, 11.973], [9.245, 10.202, 9.557], [4.219, 6.012, 6.756], [7.773, 5.666, 7.85], [6.551, 6.678, 5.831], [0.78, 2.786, 10.613], [4.786, 3.589, 10.838], [10.247, 3.697, 9.727], [0.819, 9.331, 6.663], [10.408, 4.766, 13.954], [2.749, 7.837, 8.178], [1.814, 3.294, 6.098], [8.272, 7.793, 9.703], [8.126, 2.618, 14.771], [2.313, 3.205, 10.407], [2.649, 5.817, 14.188], [1.951, 6.551, 10.872], [6.019, 4.172, 6.486], [0.948, 5.666, 8.436], [6.32, 0.346, 11.221], [6.129, 0.425, 9.606], [9.992, 1.498, 7.585], [9.813, 8.719, 11.842], [1.41, 1.772, 5.687], [3.581, 4.115, 9.923], [2.364, 9.515, 6.212], [7.235, 5.285, 6.341], [6.719, 6.9, 12.78], [4.716, 2.487, 13.272], [1.06, 7.551, 9.942], [5.658, 3.059, 12.097], [7.191, 5.636, 11.916], [4.112, 3.984, 8.403], [5.928, 7.349, 8.351], [10.37, 1.303, 6.004], [6.81, 5.776, 10.341], [0.125, 3.166, 12.05], [1.483, 3.366, 7.696], [7.499, 9.762, 11.432], [2.812, 7.4, 11.926], [5.599, 4.27, 18.734], [3.085, 5.641, 10.152], [8.346, 4.826, 5.224], [3.244, 9.786, 17.612], [3.429, 5.319, 21.965], [10.428, 0.068, 21.962], [4.779, 1.035, 19.931], [6.928, 7.847, 21.775], [3.194, 3.762, 19.258], [8.454, 4.261, 17.522], [4.71, 2.401, 18.427], [8.599, 1.19, 19.984], [7.536, 6.748, 17.849], [5.632, 0.327, 14.895], [10.429, 3.845, 23.351], [5.798, 0.781, 17.517], [8.677, 2.552, 23.722], [3.008, 7.623, 16.113], [1.678, 1.182, 22.244], [2.03, 5.718, 17.989], [5.178, 7.804, 23.73], [3.429, 3.844, 23.347], [4.673, 6.152, 17.358], [5.18, 1.181, 22.245], [0.446, 7.304, 19.389], [1.825, 10.27, 20.126], [0.039, 4.239, 19.034], [3.427, 2.593, 21.761], [6.343, 5.069, 16.909], [2.945, 1.89, 17.59], [1.682, 4.992, 23.781], [3.428, 0.066, 21.959], [8.678, 6.437, 22.262], [1.678, 2.551, 23.715], [5.773, 3.172, 16.517], [3.73, 9.626, 19.702], [8.679, 10.248, 23.778], [10.429, 5.321, 21.969], [7.401, 10.48, 18.623], [10.427, 9.101, 23.357], [9.334, 2.565, 18.752], [5.813, 9.169, 19.23], [5.178, 2.55, 23.717], [10.421, 2.597, 21.764], [6.967, 7.568, 19.671], [5.179, 4.991, 23.78], [0.036, 9.173, 19.974], [10.419, 7.848, 21.776], [8.676, 7.805, 23.737], [5.32, 6.551, 20.192], [6.927, 2.595, 21.762], [6.147, 8.168, 15.535], [8.678, 1.185, 22.247], [4.382, 9.242, 15.796], [5.181, 6.433, 22.258], [6.93, 3.844, 23.35], [8.234, 1.578, 17.436], [9.192, 8.625, 14.437], [5.262, 5.612, 15.083], [3.912, 5.643, 19.095], [3.428, 9.1, 23.354], [6.93, 5.32, 21.967], [1.68, 10.247, 23.776], [9.581, 5.945, 18.55], [5.177, 10.247, 23.776], [1.676, 7.805, 23.729], [8.68, 4.993, 23.782], [1.689, 7.749, 17.684], [1.732, 3.609, 17.89], [6.929, 9.099, 23.356], [3.13, 7.719, 19.157], [1.679, 6.434, 22.259], [6.929, 0.067, 21.962], [3.426, 7.845, 21.773], [8.536, 6.309, 20.178], [8.348, 7.83, 16.065], [1.173, 0.508, 15.942], [5.742, 7.047, 14.183], [7.999, 9.494, 17.064], [9.066, 4.183, 15.495], [8.523, 9.043, 19.705], [2.958, 4.228, 16.156], [10.126, 7.018, 16.88], [0.637, 9.496, 18.052], [6.834, 1.602, 15.918], [4.58, 0.776, 13.514], [1.68, 0.494, 17.605], [4.131, 7.975, 13.99], [0.558, 10.425, 13.456], [0.58, 1.806, 18.34], [3.66, 5.881, 15.841], [1.884, 2.175, 13.91], [3.188, 10.481, 14.382], [5.014, 10.443, 12.059], [0.387, 3.72, 16.197], [6.526, 4.324, 12.572], [1.711, 3.969, 14.641]]}, "structure_after_r2SCAN": {"cell_angstrom": [10.5, 10.5, 29.0], "elements": "O Si Si Si O O O Si O O O Si Si O Si O Si Si Si O Si O O Si O O O Si Si O O O O O Si O O Si O O Si O O O O Si O O Si O O O O Si O Si O O O Si Si O O Si O O O O O O O O O O O O O O O Hf O O O Hf O O O Hf O O Hf O Hf O O O O Hf O O O Hf O O Hf O O Hf Hf Hf O O O Hf O Hf O O O O O Hf Hf Hf Hf O O O Hf Hf O O Hf O O O Hf Hf Hf O Hf O O O Sn O Al O Sn O O O O Sn Al Al O O O Al O O O O O Sn", "tags": "0011110000011011100100011010011000111010011111001101010011111000110111101221211111121212122121112112222112212112212122121212211112221222112122211111111111111111111111", "positions_angstrom": [[3.377, 3.662, 5.895], [4.443, 4.417, 6.879], [7.247, 6.681, 9.058], [10.213, 4.777, 12.324], [1.191, 8.116, 13.782], [7.901, 6.018, 15.462], [4.053, 10.207, 8.343], [3.452, 9.07, 7.34], [10.32, 10.194, 5.708], [0.429, 7.787, 6.992], [9.6, 4.135, 7.206], [1.629, 0.787, 14.481], [5.362, 0.628, 8.228], [0.727, 4.237, 5.251], [2.639, 7.448, 13.522], [5.795, 1.391, 7.0], [10.376, 9.054, 13.392], [1.226, 7.245, 8.34], [0.24, 4.218, 8.325], [0.929, 5.633, 11.724], [5.361, 7.169, 6.823], [0.87, 9.965, 8.163], [9.397, 2.346, 5.218], [8.73, 9.122, 10.634], [0.629, 1.295, 10.098], [4.699, 8.564, 6.436], [6.713, 1.938, 11.663], [9.644, 3.925, 5.619], [10.428, 0.563, 8.838], [8.807, 5.42, 11.98], [9.229, 10.213, 9.532], [4.219, 6.012, 6.756], [7.773, 5.666, 7.85], [6.551, 6.678, 5.831], [0.759, 2.802, 10.619], [4.766, 3.618, 10.856], [10.229, 3.703, 9.722], [0.819, 9.331, 6.663], [10.386, 4.836, 13.969], [2.749, 7.837, 8.178], [1.814, 3.294, 6.098], [8.277, 7.81, 9.71], [8.047, 2.84, 14.85], [2.295, 3.213, 10.387], [2.622, 5.933, 14.241], [1.952, 6.567, 10.88], [6.019, 4.172, 6.486], [0.948, 5.666, 8.436], [6.309, 0.412, 11.236], [6.055, 0.528, 9.637], [9.992, 1.498, 7.585], [9.81, 8.826, 11.852], [1.41, 1.772, 5.687], [3.572, 4.124, 9.92], [2.364, 9.515, 6.212], [7.235, 5.285, 6.341], [6.705, 6.958, 12.791], [4.739, 2.578, 13.301], [1.056, 7.56, 9.941], [5.669, 3.121, 12.104], [7.192, 5.699, 11.927], [4.112, 3.984, 8.403], [5.928, 7.349, 8.351], [10.37, 1.303, 6.004], [6.81, 5.81, 10.35], [0.113, 3.208, 12.054], [1.483, 3.366, 7.696], [7.472, 9.804, 11.394], [2.821, 7.411, 11.931], [5.619, 4.48, 18.82], [3.074, 5.649, 10.153], [8.346, 4.826, 5.224], [3.291, 9.954, 17.625], [3.495, 5.509, 22.036], [10.493, 0.258, 22.033], [4.824, 1.23, 20.01], [6.993, 8.036, 21.846], [3.202, 3.978, 19.325], [8.442, 4.457, 17.569], [4.727, 2.61, 18.527], [8.649, 1.388, 20.035], [7.539, 6.94, 17.913], [5.603, 0.488, 14.994], [10.494, 4.035, 23.422], [5.826, 1.002, 17.628], [8.742, 2.741, 23.793], [2.996, 7.766, 16.15], [1.744, 1.372, 22.315], [2.042, 5.911, 18.027], [5.243, 7.994, 23.801], [3.495, 4.034, 23.418], [4.66, 6.318, 17.417], [5.246, 1.371, 22.316], [0.46, 7.493, 19.432], [1.886, 10.49, 20.174], [0.044, 4.432, 19.065], [3.492, 2.782, 21.832], [6.338, 5.255, 16.979], [2.967, 2.065, 17.69], [1.748, 5.181, 23.852], [3.494, 0.256, 22.03], [8.744, 6.627, 22.333], [1.743, 2.741, 23.786], [5.735, 3.36, 16.604], [3.774, 9.824, 19.748], [8.744, 10.438, 23.849], [10.495, 5.511, 22.04], [7.447, 10.67, 18.679], [10.493, 9.291, 23.428], [9.358, 2.75, 18.782], [5.865, 9.375, 19.309], [5.244, 2.74, 23.788], [10.486, 2.786, 21.834], [7.007, 7.76, 19.746], [5.244, 5.18, 23.851], [0.081, 9.363, 20.047], [10.485, 8.038, 21.847], [8.741, 7.995, 23.808], [5.364, 6.752, 20.255], [6.993, 2.784, 21.833], [6.143, 8.314, 15.534], [8.743, 1.374, 22.318], [4.362, 9.366, 15.807], [5.246, 6.623, 22.329], [6.995, 4.033, 23.421], [8.257, 1.755, 17.474], [9.204, 8.743, 14.452], [5.244, 5.767, 15.147], [3.924, 5.864, 19.173], [3.494, 9.289, 23.425], [6.996, 5.509, 22.038], [1.745, 10.436, 23.846], [9.595, 6.143, 18.605], [5.243, 10.436, 23.847], [1.741, 7.995, 23.8], [8.746, 5.182, 23.853], [1.694, 7.932, 17.731], [1.75, 3.802, 17.96], [6.994, 9.289, 23.427], [3.142, 7.92, 19.214], [1.744, 6.624, 22.33], [6.995, 0.256, 22.033], [3.492, 8.034, 21.844], [8.582, 6.512, 20.245], [8.352, 8.004, 16.103], [1.2, 0.674, 15.988], [5.743, 7.163, 14.204], [7.983, 9.655, 17.108], [9.053, 4.366, 15.56], [8.582, 9.246, 19.757], [2.944, 4.374, 16.21], [10.13, 7.218, 16.932], [0.68, 9.692, 18.126], [6.797, 1.794, 15.999], [4.593, 0.881, 13.562], [1.711, 0.683, 17.654], [4.117, 8.072, 13.996], [0.552, 10.554, 13.498], [0.596, 1.995, 18.369], [3.641, 6.028, 15.906], [1.89, 2.318, 13.956], [3.178, 10.595, 14.398], [5.037, 10.517, 12.13], [0.374, 3.874, 16.248], [6.53, 4.387, 12.576], [1.695, 4.103, 14.7]]}, "run_times": ["melt and quench of 2 cells with the learned potential PET-MAD, 64 runs (166 atoms): 2,218 to 4,771 s each on 4 vCPUs (AMD EPYC, Intel Xeon).", "r²SCAN relaxation, 128 runs (166 atoms): 93 to 1,556 s each on 16 vCPUs (AMD EPYC, Intel Xeon).", "HSE06 single point, 4 runs (166 atoms): 420 to 564 s each on 16 vCPUs (AMD EPYC)."]}